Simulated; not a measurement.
{"formula": "CsSCN", "space_group": "Pnma", "property": "point defect", "of": {"defect": "F on S's site"}, "method": {"name": "r²SCAN+rVV10 supercell at one k-point, searched from several starting structures in PBEsol, corrected for its size, and set against HSE06's band edges", "program": "VASP 6.6.1, with our DFT code for the band edges and the permittivity, and pydefect 0.10.1 for the correction", "known_error": "Twenty donors' levels were 0.15 eV from measured ones on average, but the seven deeper than 0.1 eV were 0.4 off and the worst 1.4, and localised holes were up to 0.8 eV too deep; formation energies were 0.5 eV off for Schottky and Frenkel pairs, nearly all in halides, and a like calculation of neutral oxygen vacancies was 0.8 eV off."}, "notes": ["Charges from +1 to −1 were calculated, in a supercell of 48 atoms whose images lie 10.0 Å apart. There, at one mean-value k-point, away from Γ, VASP relaxed eleven defect structures with PBEsol, and then, with r²SCAN+rVV10, the best at each charge that the defect held. A relaxation stops, often at its first step in the second functional, once it is predicted to gain under 4 meV more in the first or 8 meV in the second, and that gain is counted. One that runs out of steps may have up to 50 meV left. The size correction (after Kumagai and Oba) uses a static permittivity of 4.4 to 5.7 by axis.", "The remaining notes are on the crystal's structure and ground state.", "The gap in r²SCAN+rVV10 is typically 20 to 30% too narrow, by our tests."], "caution": "Some of these results are doubtful; see the notes after them.", "values": {"host_band_gap_eV": 5.45, "stable_charges": [1, 0, -1], "transition_levels": [{"charges": "+1/0", "above_valence_band_eV": null, "below_conduction_band_eV": null}, {"charges": "0/-1", "above_valence_band_eV": 2.07, "below_conduction_band_eV": 3.38, "kind": "hole localised at the defect"}], "formation_energy_with_fermi_level_at_valence_band_top_eV": {"+1": 1.81, "0": 2.72, "-1": 4.79}, "formation_energy_with_fermi_level_in_mid_gap_eV": 2.06, "growth_for_these_energies": {"chemical_potentials_from_elements_at_0_K_eV": {"F": -3.98, "S": -0.46}, "in_equilibrium_with": ["elemental C", "solid Cs₂S₂ (structure by analogy)", "solid CsF from the Materials Project"]}, "unpaired_electrons": {"+1": 0, "0": 1, "-1": 0}, "capture_of_a_carrier": {"charge_before": 0, "captures": "electron", "zero_phonon_line_eV": 3.38, "relaxation_energy_eV": 2.23, "mean_phonon_energy_meV": 50, "huang_rhys_factor": null, "classical_barrier_to_nonradiative_capture_eV": 0.15, "emission_peak_if_radiative_eV": 1.15, "emission_width_at_300_K_eV": 0.91}}, "structure": {"cell": {"a": 7.885, "b": 6.186, "c": 8.346}, "sites": [["Cs", "4c", 0.1768, 0.25, 0.1094], ["C", "4c", 0.1697, 0.25, 0.5605], ["N", "4c", 0.2845, 0.25, 0.4698], ["S", "4c", 0.0153, 0.25, 0.6906]], "relaxed_in": "r²SCAN+rVV10", "starting_structure": "a calculated one from the Materials Project"}, "ground_state": {"method": "r²SCAN+rVV10", "program": "our DFT code", "energy_above_hull_meV_per_atom": 9, "magnetic_order": "none"}, "notes_on_the_results": {"notes": ["Aligned by the mean electrostatic potential, HSE06's valence-band top lies 0.42 eV below r²SCAN+rVV10's, and its conduction-band bottom 0.37 eV above r²SCAN+rVV10's, whose gap is 4.67 eV with the supercell's settings. Unless it is said below, a deep level stays put while those edges move, so its depth changes by that edge's shift.", "The level (+1/0) isn't settled, since if the localised hole comes out too deep, it comes out too near the valence band. The crossing (+1/−1) doesn't depend on that, and lies 1.49 eV above the valence-band top. At the level (0/−1) the hole is localised on and around one F (one with 4 Cs neighbours). Its energy is taken from the orbital that it empties, in the distorted cell with that orbital filled, since r²SCAN would spread it out, and moves with the valence-band top from r²SCAN to HSE06.", "At a charge of +1, it has 1 C at 1.27 Å, where S had 1 C at 1.63 Å, and lies 0.7 Å off the site. At a charge of −1, it has 4 Cs at 2.66 to 2.94 Å and 1 C at 3.05 Å, where S had 1 C at 1.63 Å, and lies 1.3 Å off the site, and one Cs atom has moved 1.3 Å towards the defect's site. At a charge of 0 the defect has the localised hole. 38% of its orbital is on one F, with 34% on one C and 22% on one N nearby. The F's 4 bonds to Cs, of 2.66 to 2.94 Å, lengthen by between 0.24 and 0.99 Å. The F moves 0.58 Å relative to those neighbours. Of the atoms that hold it, one C and one F close from 3.05 to 1.78 Å.", "By these energies the crystal can't form from N₂ at 1000 K and 1 bar (−1.03 eV for N), so the growth that needs the least of that gas is taken, whether or not it is the best.", "At a charge of 0 the defect can capture an electron from the conduction-band bottom, which frees 3.38 eV. The atoms then move, by 15.5 amu^½ Å in mass-weighted distance, and give 2.23 eV to phonons, so the emission peaks at 1.15 eV. Of that relaxation, 0.35 eV is the correction for the cell's size, mostly for the ions' polarisation beyond it. The motion and its forces are only those within the cell. By the forces that set off that motion, the phonons' mean energy is 50 meV, and so the Huang–Rhys factor is 44. That makes the band 0.79 eV wide at half its height in the cold, and 0.91 eV at 300 K. The two states' parabolas cross 0.15 eV up, which is the classical barrier to capture without light. Any error in HSE06's gap passes into these energies. Stiff modes rule the phonons' mean energy, and far softer ones the atoms' motion, so that Huang–Rhys factor can't be trusted. The electron is taken from its band's edge, though by this method it first traps itself in this crystal, by 1.06 eV, which would lower the zero-phonon line by as much. In our tests in GaN, this method's emission peaks were 0.15 to 0.9 eV too low.", "At a charge of −1 at least one starting structure didn't settle, or rearranged the whole cell, and is left out.", "By this method a hole also traps itself in the perfect crystal, by 0.46 eV, so no more than the rest of its depth binds it to the defect.", "These numbers aren't settled, and are only for information. Counted from the valence-band top, the runs put the level (+1/0) at 0.91 eV.", "With the Fermi level less than 0.66 eV below the conduction-band bottom its energy is below zero, so it would form until it had pushed the Fermi level back.", "Only the nearest neighbours are listed, so longer bonds may be left out. HSE06 often makes so wide a gap too narrow, by a few tenths of an eV or, in the widest, by over 2 eV, so levels may lie further from one edge or both than is given, and one just inside the true gap may be missed. The edges' error also passes into the formation energies of charged states, and of those with a shallow or localised carrier."]}, "run_times": {"this_property": ["Our DFT code, r²SCAN single point, 2 runs (16 atoms): 10 s (24 k-points) and 18 s (96 k-points) on 4 vCPUs (AMD EPYC).", "Our DFT code, r²SCAN single point with band energies (16 atoms, 24 k-points, bands at 36 k-points): 7 s on 16 vCPUs (AMD EPYC).", "Our DFT code, r²SCAN single point with band energies, 2 runs (16 atoms, 24 k-points): 9 s (bands at 7 k-points) and 11 s (bands at 12 k-points) on 4 vCPUs (AMD EPYC).", "Our DFT code, HSE06 single point with band energies (16 atoms, 3×3×3 k-mesh, bands at 2 k-points): 81 s on 16 vCPUs (AMD EPYC).", "Our DFT code, r²SCAN single point with band energies (16 atoms, 54 k-points, bands at 4 k-points): 15 s on 4 vCPUs (AMD EPYC).", "Our DFT code, r²SCAN DFPT Γ-point phonons, permittivity and Born charges with their ground state (16 atoms, 24 k-points, further k-points of its own for the field's response): 32 s on 16 vCPUs (AMD EPYC).", "pydefect, finite-size charge corrections, 13 runs: 2 to 3 s each on 4 vCPUs, summing to 30 s.", "Its runs, timed or not, include those on the perfect crystal, and any on an element, but not those behind its hull of competing phases."]}}